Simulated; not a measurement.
{"formula": "ScAsS3", "space_group": "Pnma", "property": "point defect", "of": {"defect": "Nd on Sc's site"}, "method": {"name": "HSE06 supercell at one k-point, with the atoms held where r²SCAN+rVV10 left them after a search in PBEsol, and corrected for its size, with the 4f electrons of Nd held in the core, as many as Nd³⁺ has", "program": "VASP 6.6.1, with our DFT code for the band gap and the permittivities, and pydefect 0.10.1 for the correction", "known_error": "This sort of defect wasn't checked systematically, but donors' levels deeper than 0.1 eV were 0.3 eV from measured ones on average, and anion vacancies' 0.5 eV; any level at which the 4f shell of Nd gains or loses an electron is missing, and so is any charge that needs one."}, "notes": ["Charges from +2 to −2 were calculated, in a supercell of 60 atoms whose images lie 9.5 Å apart. There, at one mean-value k-point, away from Γ, VASP relaxed 16 defect structures with PBEsol, and then, with r²SCAN+rVV10, the best at each charge that the defect held. A relaxation stops, often at its first step in the second functional, once it is predicted to gain under 4 meV more in the first or 8 meV in the second, and that gain is counted. One that runs out of steps may have up to 50 meV left. The size correction (after Kumagai and Oba) uses a static permittivity of 14 to 21 by axis.", "VASP then ran HSE06 on one of the defect's structures and on the perfect cell, with the atoms held. Those are the states that were stable in r²SCAN or might become so, and the hybrid hasn't tested any other charge. The valence-band top is the perfect cell's highest level, moved by r²SCAN's step from its k-point to the true top, and the gap of 1.6 eV is HSE06's by our DFT code.", "The 4f electrons of Nd are held in the core, so any band edge, level or trapping that they would bring is left out.", "An electron that might trap itself beside it wasn't sought. Only the nearest neighbours are listed, so longer bonds may be left out."], "caution": "The crystal's structure or ground state is in some doubt; see the notes after the results.", "structure": {"cell": {"a": 9.532, "b": 3.614, "c": 12.889}, "sites": [["Sc", "4c", 0.1503, 0.25, 0.0364], ["As", "4c", 0.0607, 0.25, 0.639], ["S", "4c", 0.1624, 0.25, 0.478], ["S", "4c", 0.304, 0.25, 0.2062], ["S", "4c", 0.4926, 0.25, 0.6183]], "relaxed_in": "r²SCAN+rVV10", "starting_structure": "a calculated one from the Alexandria database"}, "values": {"host_band_gap_eV": 1.59, "stable_charges": [0], "transition_levels": []}, "ground_state": {"method": "r²SCAN+rVV10", "program": "our DFT code", "energy_above_hull_meV_per_atom": 48, "magnetic_order": "none"}, "notes_on_the_results": {"notes": ["The defect is neutral at every Fermi level, with no level found in the gap. No positive state was found to be stable in the gap. No negative state was found to be stable in the gap.", "Counting from the valence-band top, the study from r²SCAN+rVV10's energies, in the same gap, has no level in the gap.", "At a charge of 0, it has 6 S at 2.70 to 2.91 Å, where Sc had 6 S at 2.50 to 2.65 Å, and lies 0.4 Å off the site.", "The remaining notes are on the crystal's structure and ground state.", "At its size, the gap in r²SCAN+rVV10 is typically 20 to 40% too narrow, by our tests, and can be under half the real one."]}, "run_times": {"this_property": ["Our DFT code, r²SCAN single point, 2 runs (20 atoms): 14 s (20 k-points) and 29 s (84 k-points) on 4 vCPUs (AMD EPYC).", "Our DFT code, r²SCAN single point with band energies (20 atoms, 20 k-points, bands at 66 k-points): 11 s on 16 vCPUs (AMD EPYC).", "Our DFT code, r²SCAN single point with band energies, 5 runs (20 atoms): from 13 s (20 k-points, bands at 5 k-points) to 19 s (20 k-points, bands at 14 k-points) on 4 vCPUs (AMD EPYC), summing to 83 s.", "Our DFT code, HSE06 single point with band energies (20 atoms, 48 k-points, bands at 2 k-points): 2.0 min on 32 vCPUs (AMD EPYC).", "Our DFT code, r²SCAN DFPT Γ-point phonons, permittivity and Born charges with their ground state (20 atoms, 60 k-points, further k-points of its own for the field's response): 2.6 min on 16 vCPUs (AMD EPYC).", "pydefect, finite-size charge corrections, 17 runs: 2 to 3 s each on 4 vCPUs (Intel Xeon), summing to 41 s.", "Its runs, timed or not, include those on the perfect crystal, and the semilocal search for the defect's structures."]}}